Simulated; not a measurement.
{"formula": "CoGe", "space_group": "P2_13", "property": "a calculation that gave no result", "of": {"calculation": "the phonons' Boltzmann equation", "settings": {"functional": "r2SCAN", "temperature": 300, "grain": 100}}, "method": {"name": "the phonons' Boltzmann equation, for the crystal as relaxed in r²SCAN", "program": "dft"}, "notes": ["The remaining notes are on the crystal's structure and ground state.", "A real form can lie above another if it is made at high pressure or temperature. DFT can also misrank two forms, as r²SCAN puts rutile above anatase, and hcp Co above bcc.", "r²SCAN puts the magnetic metals Cr, Fe and Co too low in energy beside many of their compounds, so one that has been made can seem unstable, most of all where that element is among its competing phases."], "caution": "The crystal's structure or ground state is in some doubt; see the notes after the results.", "structure": {"cell": {"a": 4.587}, "sites": [["Co", "4a", 0.1138, 0.1138, 0.1138], ["Ge", "4a", 0.4103, 0.4103, 0.4103]], "relaxed_in": "r²SCAN", "starting_structure": "a calculated one from the Materials Project"}, "ground_state": {"method": "r²SCAN", "program": "dft", "energy_above_hull_meV_per_atom": 84, "magnetic_order": "antiferromagnetic", "kind_of_order_is_decided_in_this_method": false}, "notes_on_the_results": {"notes": ["The conductivity isn't settled, since in 2 of the first 2 pairs of displaced supercells the electrons settled with other magnetic moments than the crystal's at rest. The supercells have other k-points and another smearing than the ground state, which can change a metal's moments too.", "The remaining notes are on the crystal's structure and ground state.", "The crystal lies 84 meV per atom above another structure of this formula, one built by analogy with a form of NiGe, in space group Pnma.", "The magnetic order is undecided, since the lowest states are too close to rank with confidence. DFT often gives a metal weak moments that the real one lacks, so this one's may not be real.", "In its magnetic order, a distortion strains the crystal by up to 0.5% and shifts atoms by up to 0.02 Å, which is averaged out in the structure that is given."]}, "run_times": {"this_calculation": ["Drawing of randomly displaced supercells: 1 s on 4 vCPUs (Intel Xeon).", "r²SCAN single point, with its SCF unconverged, 4 runs (spin-polarised): from 20 min (48 atoms, 36 k-points) to 37 min (80 atoms, 16 k-points) on 16 vCPUs (AMD EPYC), summing to 1.9 h.", "r²SCAN single point, 4 runs (spin-polarised): from 19 min (48 atoms, 36 k-points) to 2.2 h (80 atoms, 16 k-points) on 32 vCPUs, summing to 5.2 h.", "Together these used 197 vCPU-hours."]}}